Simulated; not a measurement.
{"formula": "KCaSiO3(OH)", "space_group": "P2_1", "property": "relaxed structure and formation energy", "method": {"name": "r²SCAN", "program": "dft", "known_error": "On oxides and halides in our tests, it missed measured formation enthalpies by 0.07 eV per atom and volumes by 1% on average. Its competing phases and elements may have used any of our builds. Put on one zero, their energies agreed within 0.13 meV per atom in nine of ten, but about one magnetic run in fifty ended in another state."}, "notes": ["A learned potential took the relaxation's first steps, and DFT finished it. No distortion of lower symmetry was looked for, except any that an order of spins or orbitals brings, so the crystal may be unstable against one.", "The hull is built from a list of measured and predicted phases of these elements, in the same method. Most of those were relaxed by a learned potential and then loosely by DFT, which in a few left the potential's cell as it was.", "A label such as O1 counts that element's sites, in the structure's order.", "Our list of phases has no other structure of this formula, so none was compared.", "The relaxed crystal is itself among the listed phases, one from the Materials Project.", "The gap in r²SCAN is typically 20 to 30% too narrow, by our tests."], "values": {"formation_energy_eV_per_atom": -2.608, "energy_above_hull_meV_per_atom": 17, "cohesive_energy_eV_per_atom": 5.27, "band_gap_eV": 5.04, "gap_is_direct": true, "least_direct_gap_eV": 5.04, "density_g_per_cm3": 2.82, "volume_Å3_per_atom": 12.67, "magnetic_order": "none", "dimensions_of_bonding": 3, "is_polar": true, "nearest_neighbours_Å": {"H–O": 1.02, "Si–O": 1.62, "Ca–O": 2.29, "K–O": 2.57}, "neighbours": {"K": "10 O at 2.57 to 3.23 Å and 3 Si (1 at 3.21, 1 at 3.23 and 1 at 3.28 Å)", "Ca": "6 O at 2.29 to 2.54 Å [CaO₆ octahedron, uneven bonds, angles 74 to 106°]", "H": "1 O at 1.02 Å, facing 1 O at 1.58 Å (O–H···O 179°)", "Si": "4 O (2 at 1.62, 1 at 1.63 and 1 at 1.70 Å) [SiO₄ tetrahedron, angles 102 to 114°]", "O1": "1 Si at 1.62 Å, 2 Ca at 2.51 and 2.54 Å and 2 K at 2.79 and 2.81 Å", "O2": "1 H at 1.02 Å, 1 Si at 1.70 Å, 1 Ca at 2.45 Å and 3 K (1 at 2.60, 1 at 3.08 and 1 at 3.23 Å)", "O3": "1 H at 1.58 Å (bonded to another atom), 1 Si at 1.62 Å, 1 Ca at 2.29 Å and 3 K (1 at 2.57, 1 at 3.14 and 1 at 3.19 Å)", "O4": "1 Si at 1.63 Å, 2 Ca at 2.37 and 2.39 Å and 2 K at 2.59 and 2.96 Å"}, "shortest_distances_of_other_pairs_Å": {"K–Ca": 3.53, "Ca–Si": 3.59, "Ca–Ca": 3.73}, "lowest_mixture_of_other_formulas": [{"formula": "K2Ca3Si3O10", "space_group": "P-1", "share_of_atoms": 0.75, "formation_energy_eV_per_atom": -3.066, "structure_is_from": "the Materials Project"}, {"formula": "KOH·H2O", "space_group": "P2_1/c", "share_of_atoms": 0.25, "formation_energy_eV_per_atom": -1.302, "structure_is_from": "the Materials Project"}], "energy_above_that_mixture_meV_per_atom": 17}, "structure": {"cell": {"a": 5.549, "b": 7.447, "c": 5.605, "beta": 118.93}, "sites": [["K", "2a", 0.1448, 0, 0.2814], ["Ca", "2a", 0.4942, 0.2476, 0.0063], ["H", "2a", 0.4604, 0.7309, 0.4612], ["Si", "2a", 0.1803, 0.489, 0.372], ["O", "2a", 0.1527, 0.9984, 0.7871], ["O", "2a", 0.3101, 0.6715, 0.2904], ["O", "2a", 0.3045, 0.3235, 0.2762], ["O", "2a", 0.3137, 0.4937, 0.7021]], "relaxed_in": "r²SCAN", "before_relaxation": {"source": "a calculated one from the Materials Project", "space_group": "P2_1", "cell": {"a": 5.608, "b": 7.539, "c": 5.656, "beta": 118.6}, "sites": [["K", "2a", 0.1458, 0, 0.2792], ["Ca", "2a", 0.4952, 0.2482, 0.007], ["H", "2a", 0.4599, 0.7306, 0.4649], ["Si", "2a", 0.1811, 0.4878, 0.3754], ["O", "2a", 0.151, 0.9952, 0.7841], ["O", "2a", 0.3084, 0.6709, 0.2936], ["O", "2a", 0.3089, 0.3228, 0.282], ["O", "2a", 0.3124, 0.4929, 0.7056]]}}, "notes_on_the_results": {"notes": ["Through its 6 O, Ca shares edges with 2 Ca, and corners with 6 Si. Through its 4 O, Si shares corners with 6 Ca. That count leaves out K.", "The formation energy is relative to bcc K, fcc Ca, H₂ molecules, diamond Si and O₂ molecules.", "No moments survive from a start with parallel spins.", "The band gap is direct, at Γ. The valence bands are as high at the zone-boundary point k = (0, 0.5, 0), to within 0.01 eV. Here k is in the reciprocal axes of the conventional cell."]}, "run_times": {"relaxation_and_ground_state": ["The learned potential PET-MAD, first guess at the structure, which DFT may not use (16 atoms): 14 s on 4 vCPUs (Intel Xeon).", "r²SCAN single point, 2 runs (16 atoms): 26 s (192 k-points) and 38 s (48 k-points, spin-polarised) on 4 vCPUs (Intel Xeon).", "r²SCAN relaxation (16 atoms, 48 k-points, 6 steps): 34 s on 4 vCPUs (Intel Xeon).", "r²SCAN single point with band energies (16 atoms, 48 k-points, bands at 102 k-points): 50 s on 4 vCPUs (Intel Xeon Platinum 8488C).", "r²SCAN single point with band energies (16 atoms, 48 k-points, bands at 10 k-points): 3 s on one H100 GPU.", "Together these used 11 vCPU-minutes and 3 s of an H100."]}}